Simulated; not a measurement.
{"formula": "Li3BS3", "space_group": "Pnma", "property": "point defect", "of": {"defect": "interstitial H"}, "method": {"name": "DD-RSH-CAM supercell at one k-point, with the atoms held where r²SCAN left them after a search in PBEsol, and corrected for its size", "program": "VASP 6.6.1, with our DFT code for the band gap and the permittivities, and pydefect 0.10.1 for the correction", "known_error": "Hydrogen's levels were 0.13 eV from measured ones on average in eight semiconductors, though in wide gaps it came out deep where a shallow state is also seen."}, "notes": ["Charges from +1 to −1 were calculated, in a supercell of 56 atoms whose images lie 10.2 Å apart. There, at one mean-value k-point, away from Γ, VASP relaxed ten defect structures with PBEsol, and then, with r²SCAN, the best at each charge that the defect held. A relaxation stops, often at its first step in the second functional, once it is predicted to gain under 4 meV more in the first or 8 meV in the second, and that gain is counted. One that runs out of steps may have up to 50 meV left. The size correction (after Kumagai and Oba) uses a static permittivity of 5.4 to 7.3 by axis.", "VASP then ran DD-RSH-CAM on four of the defect's structures and on the perfect cell, with the atoms held. Those are the states that were stable in r²SCAN or might become so, and the hybrid hasn't tested any other charge. The valence-band top is the perfect cell's highest level, moved by r²SCAN's step from its k-point to the true top, and the gap of 5.5 eV is DD-RSH-CAM's by our DFT code. DD-RSH-CAM's share of exact exchange falls from 100% at short range to 28% at long range, which is the inverse of the crystal's electronic permittivity, and is half way between at 0.4 Å.", "Only its likeliest places were calculated, so a lower one may have been missed. Only the nearest neighbours are listed, so longer bonds may be left out.", "The remaining notes are on the crystal's structure and ground state.", "The gap in r²SCAN is typically 20 to 30% too narrow, by our tests."], "caution": "The crystal's structure or ground state is in some doubt; see the notes after the results.", "structure": {"cell": {"a": 8.117, "b": 10.099, "c": 6.164}, "sites": [["Li", "4c", 0.0045, 0.25, 0.0479], ["Li", "8d", 0.17, 0.5095, 0.6039], ["B", "4c", 0.3809, 0.25, 0.8824], ["S", "4c", 0.2976, 0.25, 0.1584], ["S", "8d", 0.078, 0.5939, 0.2417]], "relaxed_in": "r²SCAN", "starting_structure": "a measured one from the Crystallography Open Database"}, "values": {"host_band_gap_eV": 5.45, "stable_charges": [1, -1], "transition_levels": [{"charges": "+1/-1", "above_valence_band_eV": 2.66, "below_conduction_band_eV": 2.8}]}, "ground_state": {"method": "r²SCAN", "program": "our DFT code", "energy_above_hull_meV_per_atom": 0, "magnetic_order": "none"}, "notes_on_the_results": {"notes": ["As the Fermi level rises through the gap, the defect's charge goes from +1 to −1. (+1/−1) lies 2.66 eV above the valence-band top and 2.80 eV below the conduction-band bottom. It takes more than one electron at once (negative U), and there the charge 0 lies 0.90 eV higher.", "Counting from the valence-band top, the study from r²SCAN's energies, in HSE06's gap of 4.1 eV, has (+1/−1) at 1.88 eV. That puts (+1/−1) 2.25 eV below HSE06's conduction-band bottom.", "At a charge of +1, it has 1 S at 1.34 Å, and one Li atom has moved 1.3 Å away from it. At a charge of −1, it has 1 B at 1.23 Å.", "The remaining notes are on the crystal's structure and ground state.", "Only estimates put some other structures of this formula higher, so one may still be lower. They rest partly on a stored DFT result in ABINIT's r²SCAN, shifted by a fit to the scale of our DFT code's r²SCAN, and partly on a structure that a learned potential relaxed, and DFT didn't."]}, "run_times": {"this_property": ["Our DFT code, r²SCAN DFPT permittivity and Born charges with their ground state (28 atoms, 24 k-points, further k-points of its own for the field's response): 14 s on 16 vCPUs (AMD EPYC).", "Our DFT code, RPA@r²SCAN dielectric matrix at one q-point with its ground state (28 atoms, 2 k-points, 2,108 empty bands, 100 eV screening cutoff): 87 s on 16 vCPUs (AMD EPYC).", "Our DFT code, DD-RSH-CAM single point (28 atoms, 12 k-points): 72 s on 16 vCPUs (AMD EPYC).", "Our DFT code, DD-RSH-CAM's screened stand-in single point with band energies (28 atoms, 12 k-points, bands at 4 k-points): 2.2 min on 16 vCPUs (AMD EPYC).", "Our DFT code, r²SCAN single point (28 atoms, 24 k-points): 9 s on 4 vCPUs (AMD EPYC).", "Our DFT code, HSE06 single point with band energies (28 atoms, 12 k-points, bands at 4 k-points): 93 s on 16 vCPUs (AMD EPYC).", "Our DFT code, r²SCAN single point with band energies (28 atoms, 54 k-points, bands at 4 k-points): 5 s on 16 vCPUs (AMD EPYC).", "Our DFT code, r²SCAN DFPT Γ-point phonons, permittivity and Born charges with their ground state (28 atoms, 24 k-points, further k-points of its own for the field's response): 48 s on 16 vCPUs (AMD EPYC).", "pydefect, finite-size charge corrections, 21 runs: 2 to 8 s each on 4 vCPUs (AMD EPYC), summing to 79 s.", "Its runs, timed or not, include those on the perfect crystal, and the semilocal search for the defect's structures."]}}